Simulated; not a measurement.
{"formula": "Cs3RbMn2Cl8", "space_group": "P-3m1", "property": "magnetocrystalline anisotropy and orbital moments", "method": {"name": "r²SCAN with spin–orbit coupling, in the projected form, by second variation", "program": "dft", "known_error": "On insulators with first-row d³ or high-spin d⁵ ions in our tests, it missed the measured anisotropy by up to 0.35 meV per magnetic atom. On eight of those in the DFT code, second variation missed by up to 0.13 meV, which was half of that crystal's measured value, and gave the wrong sign for one with a tiny anisotropy. r²SCAN has no unique form for spins that can tilt. On 60 random magnets with small cells, in the DFT code but with older PAW data and coarser k-meshes, the spin–orbit part in its multicollinear form, which we trust less, differed from the projected form's by a median of 21%, and had the other sign for 6. In the projected form, second variation came within 10% of self-consistent runs for 56 of the 58 of those that had both."}, "notes": ["These values belong to the calculated collinear order, which may well not be the real one, and another order would have others.", "In the calculated order, spins are opposed in all of the Mn–Mn pairs at 5.67 Å and in none at 7.57 Å. The real crystal's pattern can be another.", "The anisotropy is for 0 K, and includes the dipolar energy. We haven't tested the orbital moments against measurements.", "An element's sites are numbered as they come in the structure.", "The remaining notes are on the crystal's structure and ground state.", "In our tests on five chlorides and bromides, the gap in r²SCAN with a U was up to 1.5 eV too narrow.", "r²SCAN+U+rVV10 can choose the wrong magnetic order, or give one to a crystal that really has none."], "caution": "Some of these results are doubtful; see the notes after them.", "structure": {"cell": {"a": 7.574, "c": 9.84}, "sites": [["Cs", "1a", 0, 0, 0], ["Cs", "2d", "1/3", "2/3", 0.3829], ["Rb", "1b", 0, 0, 0.5], ["Mn", "2d", "1/3", "2/3", 0.8165], ["Cl", "2d", "1/3", "2/3", 0.0508], ["Cl", "6i", 0.1723, 0.8277, 0.7076]], "relaxed_in": "r²SCAN+U+rVV10 (U = 1.7 eV on Mn)", "starting_structure": "a calculated one from the Alexandria database"}, "values": {"anisotropy_constant_MJ_per_m3": -0.05, "anisotropy_energy_meV_per_magnetic_atom": -0.077, "easy_plane_at_right_angles_to": "c", "direction_is_clear_of_the_known_error": false, "orbital_moments_μB": {"spins along c": {"Mn": 0.004}, "spins along a": {"Mn": 0.005}}}, "ground_state": {"method": "r²SCAN+U+rVV10", "program": "dft", "energy_above_hull_meV_per_atom": 82, "magnetic_order": "antiferromagnetic", "kind_of_order_is_decided_in_this_method": false}, "notes_on_the_results": {"notes": ["Spin–orbit coupling is added to the collinear state by second variation. In r²SCAN the spin moments within atomic spheres are Mn ±4.23, Cl1 ±0.04, Cl2 ±0.04 μB. This calculation leaves out the U, so its moments and gap differ from the ground state's. Without spin–orbit coupling, and on a rough k-mesh, the gap is about 4.1 eV.", "The spins come out lying in the plane at right angles to c. Along c they cost 0.077 meV per magnetic atom more, so K = −0.050 MJ/m³. In our tests on insulators semilocal functionals have missed by as much as this K, so which direction is easiest is in some doubt.", "In meV per magnetic atom, the energy along a less that along c is made of −0.064 from spin–orbit coupling in second variation and −0.013 from the dipolar fields between the atoms (without a sample's shape). Half the change in each element's spin–orbit energy is Cs +0.003, Rb +0.000, Mn −0.043, Cl −0.023. That splits what two elements cause together equally between them, and would add up to the first part if second order were exact.", "Orbital moments are means over a site's atoms, projected on orthogonalised (Löwdin) atomic orbitals, in second variation, and positive where parallel to the atom's spin.", "The dipolar part is summed over the spin density of the run without spin–orbit coupling. It leaves out each atom's field on itself, taking an atom to be all the points that lie nearest to it. With touching spheres as the atoms, it would be −0.019 meV per magnetic atom, in place of −0.013.", "In its projected form, r²SCAN sees the spin density only along the direction that is being tested, so a tilt of the spins away from that direction has no exchange field.", "The finest k-mesh has 144 points, with a smearing of 0.05 eV. The directions are compared by their free energies at that smearing. The PAW data and the cutoff, of 528 eV, are the defaults of the DFT code.", "The remaining notes are on the crystal's structure and ground state.", "The magnetic order is undecided, since the lowest states are too close to rank with confidence.", "The gap depends on the order: in r²SCAN+U+rVV10 and on the same k-points, another state, with a net moment of 10.0 μB per formula unit, has a gap that is 0.06 eV narrower."]}, "run_times": {"this_property": ["r²SCAN single point (14 atoms, 18 k-points, spin-polarised): 20 s on 4 vCPUs (Intel Xeon).", "NumPy and SciPy, dipolar sum over the spin density: 21 s on 4 vCPUs (Intel Xeon).", "r²SCAN single point with force-theorem magnetic anisotropy, continued from the converged state, 2 runs (14 atoms, 18 k-points, spin-polarised): 44 s and 96 s (144-point k-mesh for the non-self-consistent bands) on 4 vCPUs (Intel Xeon).", "Together these used 12 vCPU-minutes."]}}